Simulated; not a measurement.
{"formula": "BaGe2S5", "space_group": "Fd-3m", "property": "surface energy and band edges", "of": {"face": "(1 1 0)", "terminations": ["S (out of GeS3), with Ba at 0.88 Å, GeS2 (out of GeS3) at 1.70 Å and BaGe2S4 at 3.52 Å beneath it as cut", "S (out of GeS3), with GeS2 (out of GeS3) at 1.70 Å and BaGe2S4 at 3.52 Å beneath it as cut"]}, "method": {"name": "r²SCAN+rVV10 on a slab", "program": "dft"}, "notes": ["The cut isn't flat, but goes round some atoms.", "The cut breaks 8.9 Ba–S (3.23 Å) bonds per nm², besides 8.9 Ba–S (3.99 Å) contacts, for the two new faces together.", "The slab's two sides differ, so its energy and stress are their means, and any pair of numbers is in the order of the terminations.", "The slab is bare and stoichiometric. A learned potential (PET-OMat) chose its cut.", "The remaining notes are on the crystal's structure and ground state.", "The gap in r²SCAN+rVV10 is typically 20 to 30% too narrow, by our tests."], "caution": "Some of these results are doubtful; see the notes after them.", "structure": {"origin_choice": 2, "cell": {"a": 14.936}, "sites": [["Ba", "16c", 0, 0, 0], ["Ge", "32e", 0.2913, 0.2913, 0.2913], ["S", "32e", 0.2083, 0.2083, 0.2083], ["S", "48f", 0.4501, 0.125, 0.125]], "relaxed_in": "r²SCAN+rVV10", "starting_structure": "a measured one from the Crystallography Open Database", "slab": {"atoms": 96, "thickness_A": 15.8, "surface_cell": {"a": 10.56, "b": 14.94, "gamma": 90.0}}}, "values": {"mean_surface_energy_J_per_m2": null, "ionisation_energy_eV": null, "electron_affinity_eV": null}, "ground_state": {"method": "r²SCAN+rVV10", "program": "dft", "energy_above_hull_meV_per_atom": 0, "magnetic_order": "none"}, "notes_on_the_results": {"notes": ["As cut, the slab has an electric field inside, from a polar cut or from charge that passes between its sides, and it wasn't relaxed. Another termination of this face needn't have one. Such a field tilts a slab's levels, and makes its energy depend on its thickness. So its figures are unreliable, and none is given as a value."], "on_the_method": {"known_error": "None applies, since it gives no value."}}, "run_times": {"this_property": ["The learned potential PET-OMat, first guess at the structure, which DFT may not use (32 atoms): 11 s on 4 vCPUs (AMD EPYC).", "The learned potential PET-OMat, screening and relaxations of candidate slabs, 4 runs: from 4.2 min (at most 128 atoms, 1 face) to 7.7 min (at most 200 atoms, 2 faces) on 16 vCPUs, summing to 23 min.", "r²SCAN+rVV10 relaxation in a fixed cell, 5 runs (cell with vacuum): from 53 s (64 atoms, 4 k-points, 5 steps) to 3.8 min (192 atoms, 2 k-points, 6 steps) on 16 vCPUs (AMD EPYC), summing to 9.8 min.", "r²SCAN+rVV10 single point, 12 runs: from 22 s (64 atoms, 12 k-points) to 3.8 min (96 atoms, 24 k-points, cell with vacuum) on 16 vCPUs (AMD EPYC), summing to 19 min.", "r²SCAN+rVV10 single point, 2 runs (32 atoms): 25 s (16 k-points) and 39 s (20 k-points) on 4 vCPUs (AMD EPYC).", "r²SCAN+rVV10 single point with band energies, 2 runs (4 k-points, cell with vacuum): 2.5 min (96 atoms, bands at 12 k-points) and 11 min (192 atoms, bands at 10 k-points) on 16 vCPUs (AMD EPYC).", "r²SCAN+rVV10 single point with band energies, 2 runs (32 atoms, bands at 1 k-point): 15 s (16 k-points) and 15 s (2×2×2 k-mesh) on 4 vCPUs (AMD EPYC).", "HSE06 single point with band energies (32 atoms, 16 k-points, bands at 1 k-point): 34 s on 32 vCPUs (AMD EPYC).", "HSE06 single point (64 atoms, 4 k-points, cell with vacuum): 4.0 min on 16 vCPUs (AMD EPYC).", "Together these used 19 vCPU-hours.", "These runs were for 4 cuts of its faces together."]}}